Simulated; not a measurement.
{"formula": "SrLuAgS3", "space_group": "C2/m", "property": "spin–orbit splittings at the band edges", "method": {"name": "r²SCAN with spin–orbit coupling", "program": "dft", "known_error": "In our tests on 11 semiconductors with no atom heavier than tellurium, r²SCAN's split-off energies were typically 5% under the measured ones (in Carrier and Wei, arXiv:cond-mat/0403409), while its gaps are usually too narrow, and its spin splittings have had only one test against measurement (Sakano et al., arXiv:1205.3005)."}, "notes": ["The bands, and so the gap, were made self-consistent with spin–orbit coupling, with no atom moved.", "The crystal has an inversion, which with time reversal keeps every level twofold, so no band's spins are split.", "Coordinates of k are in the reciprocal axes of the conventional cell.", "The remaining notes are on the crystal's structure and ground state.", "r²SCAN puts Cu's and Ag's filled d levels too high, so such a compound's gap is typically 0.6 to 1.1 eV too narrow, and can close."], "structure": {"cell": {"a": 17.106, "b": 3.919, "c": 8.338, "beta": 103.43}, "sites": [["Ag", "4i", 0.0202, 0, 0.7123], ["Sr", "4i", 0.3659, 0, 0.9293], ["Lu", "4i", 0.3351, 0, 0.4152], ["S", "2a", 0, 0, 0], ["S", "2d", 0, 0.5, 0.5], ["S", "4i", 0.1732, 0, 0.3656], ["S", "4i", 0.1807, 0, 0.8129]], "relaxed_in": "r²SCAN", "starting_structure": "a calculated one from the Open Quantum Materials Database"}, "values": {"r²SCAN_gap_without_the_coupling_eV": 1.2, "r²SCAN_gap_with_the_coupling_eV": 1.19, "valence_top_at": "Γ", "conduction_bottom_at": "zone-boundary point k = (1, 0, 0)", "valence_spin_splitting_meV": 0, "valence_spin_splitting_coefficient_α_eV_Å": 0, "conduction_spin_splitting_meV": 0, "conduction_spin_splitting_coefficient_α_eV_Å": 0}, "ground_state": {"method": "r²SCAN", "program": "dft", "energy_above_hull_meV_per_atom": 13, "magnetic_order": "none"}, "notes_on_the_results": {"notes": ["Without the coupling, neither edge is a threefold level that lies clear of the other bands, so no split-off energy is given."]}, "run_times": {"this_property": ["r²SCAN+SOC single point with band energies (12 atoms, 36 k-points, with a search for the band edges over many further k-points): 11 s on 16 vCPUs (AMD EPYC)."]}}